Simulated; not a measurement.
{"formula": "ZrPdSn", "space_group": "F-43m", "property": "elastic stiffness", "method": {"name": "r²SCAN, from the stresses under strains of about 1% with the atoms relaxed, at 0 K", "program": "dft", "known_error": "In our tests of r²SCAN on semiconductors and insulators without moments, the bulk modulus was typically 6% from the measured one (167 crystals), and the shear modulus 4%, mostly too high (57)."}, "notes": ["The constants are the independent ones, in Voigt's notation.", "The first three moduli are a polycrystal's, as Hill's means of Reuss's and Voigt's bounds, and they give the sound speeds and the Debye temperature. The hydrostatic bulk modulus is a single crystal's, in the limit of zero pressure. The minimum conductivity is Cahill's estimate of what vibrations alone would carry in the same solid fully disordered, at high temperature, and isn't the crystal's.", "An elastically stable crystal can still have unstable vibrations.", "The values leave out spin–orbit coupling.", "The remaining notes are on the crystal's structure and ground state.", "In an intermetallic compound, boride, carbide or silicide of a transition metal, the gap in r²SCAN can be too wide as well as too narrow."], "caution": "The crystal's structure or ground state is in some doubt; see the notes after the results.", "structure": {"cell": {"a": 6.357}, "sites": [["Zr", "4a", 0, 0, 0], ["Pd", "4c", 0.25, 0.25, 0.25], ["Sn", "4b", 0.5, 0.5, 0.5]], "relaxed_in": "r²SCAN", "starting_structure": "a calculated one from the Materials Project"}, "values": {"bulk_modulus_GPa": 129, "shear_modulus_GPa": 61.8, "young_modulus_GPa": 160, "poisson_ratio": 0.29, "elastically_stable": true, "elastic_constants_GPa": {"C11": 199, "C12": 94.3, "C44": 69.2}, "density_g_per_cm3": 8.18, "hydrostatic_bulk_modulus_GPa": 129, "bulk_modulus_bounds_GPa": [129, 129], "shear_modulus_bounds_GPa": [61.2, 62.4], "universal_anisotropy_index": 0.1, "bulk_over_shear_modulus": 2.09, "young_moduli_along_x_y_z_GPa": [138, 138, 138], "linear_compressibilities_along_x_y_z_per_TPa": [2.58, 2.58, 2.58], "longitudinal_sound_speed_km_per_s": 5.09, "transverse_sound_speed_km_per_s": 2.75, "mean_sound_speed_km_per_s": 3.07, "debye_temperature_K": 329, "minimum_lattice_thermal_conductivity_W_per_m_K": 0.76}, "measured": ["Measured: density 8.32 g/cm³ (AgAsMg type, powder, X-ray density)."], "ground_state": {"method": "r²SCAN", "program": "dft", "energy_above_hull_meV_per_atom": 0, "magnetic_order": "none"}, "notes_on_the_results": {"notes": ["The remaining notes are on the crystal's structure and ground state.", "Learned potentials relaxed some other structures of this formula and put them higher, and DFT didn't calculate them, so one may still be lower."]}, "run_times": {"this_property": ["r²SCAN relaxation in a fixed cell for the elastic constants, 2 runs (3 atoms, 9×9×9 k-mesh, 3 steps): 16 to 17 s each on 4 vCPUs (AMD EPYC)."]}}